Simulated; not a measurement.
{"formula": "TiNI", "space_group": "Pmmn", "property": "orbital make-up of the electronic states", "method": {"name": "r²SCAN+rVV10, with Löwdin's projections of the states", "program": "our DFT code", "known_error": "In our tests on 61 crystals, our DFT code and VASP agreed within 0.05 eV on a centre and 1 point on a share nine times in ten, but another choice of orbitals often changes a share by 10 to 60% of itself, and typically moves a centre by 0.1 eV, or by 0.3 for an early metal's d and 0.7 for a metal's p."}, "notes": ["Our DFT code projects the states on free atoms' orbitals, made orthogonal by Löwdin's method, and our own script averages over energy, so counts and shares are approximate.", "A shell's centre is the mean energy of the middle 80% of its filled states, over all its element's atoms, and its marks are the means around their 10% and 90% points. Its count includes its share of the bonds, so a formally empty shell has one too.", "What a shell has below the lowest energy that is counted, as in the 2s bands of N, O and F, is left out, so its count can be short.", "Energies are from the valence-band top, and states are counted down to −12 eV. A shell may have gaps between its marks, so its centre is a mean and needn't be a level. Weight in a distant band can pull a mark far out, and the centre too.", "The shares of the highest filled and the lowest empty state are means over any states that are degenerate with them. Those within 0.3 eV can differ, since a flatter band nearby can outweigh that state.", "The rest of the states lies in shells that aren't named, such as most elements' outer s, or in no orbital, as between the atoms. Most metals' empty p shells aren't projected on, so their neighbours' counts and shares take in part of that weight.", "These states are calculated without spin–orbit coupling, which would split I 5p, and could mix or swap the make-up of the band edges."], "caution": "The crystal's structure or ground state is in some doubt; see the notes after the results.", "values": {"filled_shells": {"Ti 3d": {"electrons_per_atom": 2.2, "centre_eV": -3.71, "lower_mark_eV": -5.2, "upper_mark_eV": -1.6}, "N 2p": {"electrons_per_atom": 4.1, "centre_eV": -3.85, "lower_mark_eV": -5.4, "upper_mark_eV": -1.6}, "I 5p": {"electrons_per_atom": 5.2, "centre_eV": -2.47, "lower_mark_eV": -4.4, "upper_mark_eV": -0.9}}, "shares_within_0.3_eV_of_the_valence_band_top_percent": {"I 5p": 71, "Ti 3d": 16, "N 2p": 11, "the rest": 2}, "shares_within_0.3_eV_of_the_conduction_band_bottom_percent": {"Ti 3d": 85, "N 2p": 8, "I 5p": 6, "the rest": 1}, "shares_of_the_highest_filled_state_percent": {"I 5p": 82, "N 2p": 16, "Ti 3d": 1, "the rest": 1}, "shares_of_the_lowest_empty_state_percent": {"Ti 3d": 99, "the rest": 1}}, "structure": {"origin_choice": 2, "cell": {"a": 3.521, "b": 3.928, "c": 9.026}, "sites": [["Ti", "2a", 0.25, 0.25, 0.0777], ["N", "2b", 0.25, 0.75, 0.0342], ["I", "2b", 0.25, 0.75, 0.6796]], "relaxed_in": "r²SCAN+rVV10", "starting_structure": "a measured one from the Crystallography Open Database"}, "ground_state": {"method": "r²SCAN+rVV10", "program": "our DFT code", "energy_above_hull_meV_per_atom": 0, "magnetic_order": "none"}, "notes_on_the_results": {"notes": ["The remaining notes are on the crystal's structure and ground state.", "In r²SCAN+rVV10, a gap as narrow as this crystal's is often half the real one, or less."]}, "run_times": {"this_property": ["Our DFT code, r²SCAN+rVV10 single point with density of states (6 atoms, 360 k-points, 1,344-point k-mesh for the density of states): 13 s on 16 vCPUs (AMD EPYC)."]}}